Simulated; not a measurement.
{"material": "I4/mmm WSi₂(101) on Fd-3m ScNi₂(111)", "family": "joints between two conductors", "design": {"substrate": "ScNi2", "film": "WSi2", "fit": 1}, "method": "One abrupt interface between two stoichiometric slabs in vacuum, at 0 K, with the film strained to the substrate. Indices are on the axes of each space group's standard setting. Each crystal was relaxed beforehand in r²SCAN+rVV10 in VASP. The learned potential PET-MAD ranked its faces and endings, and with D3 chose the arrangement, and but for magnetic metals and some other magnets set the film's thinning and inner displacements and each slab's far face, which DFT holds as they are. r²SCAN+rVV10 in our DFT code (PAW, 480 eV, dipole correction) relaxed up to 6 Å on each side of the interface, and the same atoms of each slab alone, for up to three pairs of endings. The values are those of the pair with the highest work of separation less the cost of its two cuts, which is the potential's less what the bare slabs gain in DFT.", "check_against_measurements": {"summary": "The works were compared with published values for 30 pairs. The 6 pairs of solid elements, whose values rest on estimated surface energies, were 0.27 J/m² off (root mean square), but the 24 of a metal on a carbide, nitride or boride, mostly measured as liquid drops and then raised by 28% (the median by which the solid metals' calculated surface energies exceed their liquids' measured surface tensions), were 1.3 J/m² too high on average, and their differences hardly beat predicting none (1.15 against 1.26 J/m²). The work functions of 41 faces, nearly all of elements, were 0.31 eV off, and 0.11 eV too low on average. Works between other compounds, and the distance, are unchecked. About a fifth of the library was added after this comparison: most of its magnets, ordered alloys and semimetals, every crystal of over 24 atoms, and those with Pr, Nd or a noble gas.", "properties": {"work of separation": {"bar": "missed, with an error in a change of 1.18 J/m², against a bar of 0.45 and 1.44 for predicting no change", "least_change_taken_as_resolved": "1.45 J/m²"}, "contact potential": {"bar": "missed, with an error in a change of 0.41 eV, against a bar of 0.30 and 0.82 for predicting no change", "least_change_taken_as_resolved": "0.45 eV"}}}, "warnings": ["Nothing tests how far the two crystals would react in time, or whether this interface could be grown. Other faces, endings or oxygen contents can give very different values."], "substrate": {"formula": "ScNi2", "space_group": "Fd-3m", "lattice_lengths_A": [6.838, 6.838, 6.838], "face": "(111)", "cells_in_the_ending": 1, "outer_planes_before_relaxing": "Ni₃, Sc at 1.5 Å, Ni at 2.0 Å, Sc at 2.5 Å", "on_the_relaxed_bare_face": "each element's outermost atom lies at a depth of 0.0 Å for Ni and 1.1 Å for Sc", "bare_work_function_eV": 4.77}, "film": {"formula": "WSi2", "space_group": "I4/mmm", "lattice_lengths_A": [3.204, 3.204, 7.795], "face": "(101)", "cells_in_the_ending": 1, "outer_planes_before_relaxing": "Si, W at 1.0 Å, Si at 2.0 Å, Si at 3.0 Å", "on_the_relaxed_bare_face": "each element's outermost atom lies at a depth of 0.0 Å for Si and 1.0 Å for W", "note": "The lattice lengths are the unstrained crystal's, and the bare levels the strained film's.", "bare_work_function_eV": 5.19}, "fit": "6 cells of WSi₂(101) on 4 of ScNi₂(111), with [10-1] along [1-21], in 81.0 Å² and 144 atoms; the film is strained by +0.6% and −0.6% in the plane and +0.1% along its normal", "values": {"work_of_separation_J_per_m2": 4.21, "shortest_distance_across_A": 2.11, "contact_potential_eV": 0.41}, "standard_errors": {}, "definitions": {"work_of_separation_J_per_m2": "The energy to part the interface into two relaxed slabs, with the film still strained.", "shortest_distance_across_A": "The shortest distance between an atom of the substrate and one of the film.", "contact_potential_eV": "The film's work function less the substrate's, on the bare faces that join."}, "search": ["the learned potential PET-MAD, with D3's dispersion, relaxed 48 placings of 3 pairs of endings, and has a work of separation of 4.61 J/m² for this one", "ScNi₂ ends, before relaxing and in one cell of its face, in Ni₃, Sc at 1.5 Å, Ni at 2.0 Å, Sc at 2.5 Å", "WSi₂ ends, before relaxing and in one cell of its face, in Si, W at 1.0 Å, Si at 2.0 Å, Si at 3.0 Å"], "other_endings": ["in the same DFT with ScNi₂ ending in Sc, Ni at 0.5 Å, Sc at 1.0 Å, Ni₃ at 2.5 Å, which ranks 0.14 J/m² behind: contact potential +1.41 eV and work of separation 4.04 J/m², with a bare work function of 3.77 eV for ScNi₂ and Si–Ni nearest across (its joined cell's furthest atom, of Sc, moved 0.50 Å)", "in the same DFT with ScNi₂ ending in Sc, Ni₃ at 1.5 Å, Sc at 3.0 Å, which ranks 0.58 J/m² behind: contact potential +2.43 eV and work of separation 3.80 J/m², with a bare work function of 2.76 eV for ScNi₂ and Si–Ni nearest across (its joined cell's furthest atom, of Si, moved 2.54 Å; less sure, for a rearranged joined cell)"], "bonding": "shortest distance across 2.11 Å (Si–Ni, the film's atom first); contacts within 1.17 times their covalent radii and 0.7 Å of both atoms' shortest: Si–Ni 21.0 per nm² at 2.11–2.68 Å, W–Ni 17.3 per nm² at 2.71–3.10 Å, Si–Sc 3.7 per nm² at 2.84–2.89 Å", "structure": {"cell_A": [[0.0, 8.374, 0.0], [-9.67, 0.0, 0.0], [0.0, 0.0, 35.84]], "symbols": "Sc Ni Sc Ni Ni Ni Sc Ni Sc Ni Ni Ni Sc Ni Sc Ni Ni Ni Sc Ni Sc Ni Ni Ni Sc Ni Sc Ni Ni Ni Sc Ni Sc Ni Ni Ni Sc Ni Sc Ni Ni Ni Sc Ni Sc Ni Ni Ni Sc Ni Sc Ni Ni Ni Sc Ni Sc Ni Ni Ni Sc Ni Sc Ni Ni Ni Sc Ni Sc Ni Ni Ni Si W Si Si W Si Si W Si Si W Si Si W Si Si W Si Si W Si Si W Si Si W Si Si W Si Si W Si Si W Si Si W Si Si W Si Si W Si Si W Si Si W Si Si W Si Si W Si Si W Si Si W Si Si W Si Si W Si Si W Si", "substrate_atoms": 72, "positions_from_the_learned_potential_A": [[-4.83, 8.37, 6.71], [-4.83, 2.79, 7.2], [-2.41, 1.39, 7.77], [-6.05, 3.49, 9.14], [-3.62, 3.49, 9.14], [-4.83, 1.39, 9.14], [-2.42, 1.4, 10.69], [-4.84, 0.0, 11.12], [-4.84, 2.79, 11.62], [-1.2, 0.7, 13.05], [-3.62, 0.69, 13.08], [-2.41, 2.8, 13.08], [-4.83, 2.67, 14.52], [-2.35, 1.4, 15.01], [-4.84, 8.25, 16.07], [-3.61, 2.01, 16.9], [-6.04, 2.01, 16.91], [-4.82, 4.01, 16.8], [-7.25, 4.18, 6.71], [-7.25, 6.98, 7.2], [-4.83, 5.58, 7.77], [-8.47, 7.68, 9.14], [-6.04, 7.68, 9.14], [-7.25, 5.58, 9.14], [-4.84, 5.58, 10.69], [-7.25, 4.19, 11.12], [-7.25, 6.98, 11.62], [-3.62, 4.89, 13.13], [-6.04, 4.89, 13.12], [-4.83, 6.99, 13.12], [-7.21, 6.96, 14.6], [-4.84, 5.64, 15.12], [-7.21, 4.18, 15.74], [-6.11, 6.28, 17.28], [-8.5, 6.26, 16.88], [-7.55, 8.34, 16.92], [-9.67, 8.37, 6.71], [-9.67, 2.79, 7.2], [-7.25, 1.39, 7.77], [-1.21, 3.49, 9.14], [-8.46, 3.49, 9.14], [-9.67, 1.39, 9.14], [-7.25, 1.4, 10.69], [-0.0, 0.0, 11.12], [-9.67, 2.79, 11.62], [-6.04, 0.69, 13.09], [-8.46, 0.7, 13.05], [-7.25, 2.8, 13.08], [-9.67, 2.85, 14.63], [-7.31, 1.41, 15.02], [-0.0, 0.05, 15.46], [-8.42, 2.18, 17.16], [-1.23, 2.17, 17.14], [-0.0, 4.19, 16.95], [-2.42, 4.18, 6.71], [-2.41, 6.98, 7.2], [-9.67, 5.58, 7.77], [-3.63, 7.68, 9.14], [-1.21, 7.68, 9.14], [-2.42, 5.58, 9.14], [-0.0, 5.58, 10.69], [-2.42, 4.19, 11.12], [-2.42, 6.98, 11.62], [-8.45, 4.88, 13.06], [-1.22, 4.88, 13.05], [-9.66, 6.98, 13.05], [-2.47, 6.98, 14.6], [-9.67, 5.57, 14.95], [-2.45, 4.19, 15.73], [-1.16, 6.26, 16.89], [-3.55, 6.28, 17.3], [-2.12, 8.34, 16.93], [-8.07, 6.07, 29.13], [-8.07, 3.64, 28.19], [-0.02, 5.42, 27.3], [-8.07, 7.21, 26.31], [-8.08, 4.81, 25.28], [-0.02, 6.6, 24.32], [-0.02, 4.21, 23.33], [-8.09, 6.0, 22.35], [-8.09, 3.59, 21.33], [-0.01, 5.4, 20.3], [-6.46, 2.99, 19.43], [-8.01, 4.72, 18.45], [-0.01, 1.88, 29.13], [-0.02, 7.83, 28.19], [-1.63, 1.23, 27.3], [-0.02, 3.03, 26.31], [-0.02, 0.62, 25.28], [-1.63, 2.41, 24.32], [-1.62, 0.03, 23.33], [-0.02, 1.81, 22.33], [-0.02, 7.78, 21.3], [-1.6, 1.2, 20.31], [-8.03, 7.17, 19.39], [-0.01, 0.43, 18.24], [-1.63, 6.07, 29.13], [-1.63, 3.64, 28.19], [-3.24, 5.42, 27.3], [-1.63, 7.21, 26.31], [-1.63, 4.81, 25.28], [-3.24, 6.6, 24.32], [-3.23, 4.22, 23.33], [-1.62, 6.0, 22.35], [-1.61, 3.59, 21.33], [-3.19, 5.4, 20.42], [-0.01, 2.98, 19.39], [-1.68, 4.72, 18.44], [-3.24, 1.88, 29.13], [-3.24, 7.83, 28.19], [-4.85, 1.23, 27.3], [-3.24, 3.03, 26.31], [-3.24, 0.62, 25.28], [-4.85, 2.41, 24.32], [-4.85, 0.03, 23.34], [-3.23, 1.82, 22.36], [-3.21, 7.8, 21.38], [-4.85, 1.23, 20.46], [-1.67, 7.17, 19.39], [-3.4, 0.56, 18.59], [-4.85, 6.07, 29.13], [-4.85, 3.64, 28.19], [-6.46, 5.42, 27.3], [-4.85, 7.21, 26.31], [-4.85, 4.81, 25.28], [-6.46, 6.6, 24.32], [-6.47, 4.22, 23.33], [-4.85, 6.0, 22.38], [-4.85, 3.61, 21.36], [-6.51, 5.4, 20.42], [-3.24, 2.99, 19.42], [-4.85, 4.85, 18.72], [-6.46, 1.88, 29.13], [-6.46, 7.83, 28.19], [-8.07, 1.23, 27.3], [-6.46, 3.03, 26.31], [-6.46, 0.62, 25.28], [-8.08, 2.41, 24.32], [-8.09, 0.03, 23.33], [-6.47, 1.82, 22.36], [-6.49, 7.8, 21.38], [-8.1, 1.2, 20.31], [-4.85, 7.18, 19.56], [-6.3, 0.56, 18.59]], "relaxed_positions_A": [[-4.83, 8.37, 6.71], [-4.83, 2.79, 7.2], [-2.41, 1.39, 7.77], [-6.05, 3.49, 9.14], [-3.62, 3.49, 9.14], [-4.83, 1.39, 9.14], [-2.42, 1.4, 10.69], [-4.84, 0.0, 11.12], [-4.84, 2.79, 11.62], [-1.21, 0.69, 13.07], [-3.62, 0.67, 13.1], [-2.41, 2.79, 13.09], [-4.84, 2.62, 14.53], [-2.37, 1.39, 15.04], [-4.84, 8.2, 16.13], [-3.64, 2.0, 16.92], [-6.02, 2.0, 16.92], [-4.83, 3.99, 16.83], [-7.25, 4.18, 6.71], [-7.25, 6.98, 7.2], [-4.83, 5.58, 7.77], [-8.47, 7.68, 9.14], [-6.04, 7.68, 9.14], [-7.25, 5.58, 9.14], [-4.84, 5.58, 10.69], [-7.25, 4.19, 11.12], [-7.25, 6.98, 11.62], [-3.64, 4.87, 13.14], [-6.04, 4.87, 13.14], [-4.84, 6.98, 13.12], [-7.19, 6.97, 14.59], [-4.84, 5.61, 15.14], [-7.23, 4.18, 15.73], [-6.14, 6.23, 17.29], [-8.49, 6.24, 16.85], [-7.52, 8.32, 16.92], [-9.67, 8.37, 6.71], [-9.67, 2.79, 7.2], [-7.25, 1.39, 7.77], [-1.21, 3.49, 9.14], [-8.46, 3.49, 9.14], [-9.67, 1.39, 9.14], [-7.25, 1.4, 10.69], [-0.0, 0.0, 11.12], [-9.67, 2.79, 11.62], [-6.05, 0.67, 13.1], [-8.46, 0.69, 13.07], [-7.26, 2.79, 13.09], [-9.67, 2.82, 14.62], [-7.3, 1.4, 15.04], [-0.0, 0.02, 15.53], [-8.4, 2.17, 17.18], [-1.26, 2.17, 17.16], [-0.0, 4.16, 16.94], [-2.42, 4.18, 6.71], [-2.41, 6.98, 7.2], [-9.67, 5.58, 7.77], [-3.63, 7.68, 9.14], [-1.21, 7.68, 9.14], [-2.42, 5.58, 9.14], [-0.0, 5.58, 10.69], [-2.42, 4.19, 11.12], [-2.42, 6.98, 11.62], [-8.44, 4.87, 13.07], [-1.23, 4.87, 13.06], [-9.67, 6.97, 13.06], [-2.48, 6.97, 14.59], [-9.67, 5.54, 14.95], [-2.44, 4.18, 15.72], [-1.18, 6.24, 16.85], [-3.54, 6.23, 17.29], [-2.16, 8.31, 16.92], [-8.07, 6.09, 29.18], [-8.07, 3.66, 28.24], [-0.01, 5.44, 27.35], [-8.07, 7.23, 26.36], [-8.07, 4.83, 25.32], [-0.01, 6.62, 24.36], [-0.01, 4.23, 23.37], [-8.08, 6.02, 22.39], [-8.08, 3.61, 21.37], [-0.01, 5.41, 20.33], [-6.45, 3.01, 19.45], [-8.02, 4.73, 18.46], [-0.01, 1.9, 29.18], [-0.01, 7.85, 28.24], [-1.62, 1.25, 27.35], [-0.01, 3.05, 26.36], [-0.01, 0.64, 25.32], [-1.62, 2.43, 24.36], [-1.61, 0.04, 23.37], [-0.01, 1.83, 22.38], [-0.01, 7.8, 21.35], [-1.6, 1.22, 20.35], [-8.03, 7.18, 19.41], [-0.01, 0.49, 18.33], [-1.62, 6.09, 29.18], [-1.62, 3.66, 28.24], [-3.23, 5.44, 27.35], [-1.62, 7.23, 26.36], [-1.62, 4.83, 25.32], [-3.23, 6.62, 24.36], [-3.23, 4.23, 23.37], [-1.61, 6.02, 22.39], [-1.61, 3.61, 21.37], [-3.19, 5.42, 20.43], [-0.01, 2.97, 19.43], [-1.67, 4.72, 18.45], [-3.23, 1.9, 29.18], [-3.23, 7.85, 28.24], [-4.84, 1.25, 27.35], [-3.23, 3.05, 26.36], [-3.24, 0.64, 25.32], [-4.85, 2.43, 24.36], [-4.85, 0.05, 23.38], [-3.22, 1.84, 22.4], [-3.21, 7.81, 21.41], [-4.85, 1.25, 20.48], [-1.66, 7.18, 19.41], [-3.36, 0.58, 18.62], [-4.84, 6.09, 29.18], [-4.84, 3.66, 28.24], [-6.46, 5.44, 27.35], [-4.85, 7.23, 26.36], [-4.85, 4.83, 25.32], [-6.46, 6.62, 24.36], [-6.46, 4.23, 23.37], [-4.85, 6.03, 22.42], [-4.85, 3.63, 21.4], [-6.5, 5.42, 20.44], [-3.24, 3.01, 19.44], [-4.85, 4.88, 18.74], [-6.46, 1.9, 29.18], [-6.46, 7.85, 28.24], [-8.07, 1.25, 27.35], [-6.46, 3.05, 26.36], [-6.46, 0.64, 25.32], [-8.07, 2.43, 24.36], [-8.08, 0.04, 23.37], [-6.47, 1.84, 22.4], [-6.48, 7.81, 21.41], [-8.09, 1.22, 20.35], [-4.85, 7.19, 19.57], [-6.34, 0.58, 18.62]], "largest_force_eV_per_A": 0.022}, "run_times": ["structure search with the learned potential PET-MAD and D3 (144 atoms): 323 s on 16 vCPUs (AMD EPYC).", "r²SCAN+rVV10 relaxation of a slab in our DFT code, 7 runs (72 to 144 atoms): 61 to 687 s each on 16 vCPUs (AMD EPYC, Intel Xeon).", "r²SCAN+rVV10 single point of a slab in our DFT code, 7 runs (72 to 144 atoms): 58 to 338 s each on 16 vCPUs (AMD EPYC, Intel Xeon)."]}